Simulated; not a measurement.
{"formula": "SnTaNbO6", "space_group": "Cm", "property": "Seebeck coefficient against doping and temperature", "of": {"carriers": "holes"}, "method": {"name": "Boltzmann equation at a constant relaxation time, on r²SCAN's bands with spin–orbit coupling", "program": "The DFT code and BoltzTraP2 26.3.1", "known_error": "In our only tests with gaps over 1 eV in r²SCAN, on three oxides and TiCoSb, whose gaps reach 2.2 eV, it fell short of all 14 measured coefficients, typically by a third."}, "notes": ["BoltzTraP2 interpolated the bands from 446 k-points that symmetry leaves distinct, and misses further points near the edges by about 1 meV.", "Each mass is that of one parabolic band with as many holes and the same conductivity or Seebeck coefficient.", "The values without an axis are for grains of all orientations side by side. In so low a symmetry the axes are the conductivity's principal ones, which are found anew at each doping and temperature.", "While one sign of carrier conducts, the coefficient depends on how the relaxation time changes with energy, and not on its length. The second set of values has scattering in proportion to the density of states, which in doped crystals missed measurements by more, nearly always falling short, and sometimes had the wrong sign.", "Doping only moves the Fermi level in the static crystal's bands, which is crude at 10²¹ per cm³. Phonon drag and polarons are left out, and whether the crystal can be so doped or so heated isn't calculated.", "The remaining notes are on the crystal's structure and ground state.", "The gap in r²SCAN is typically 20 to 30% too narrow, by our tests."], "caution": "Some of these results are doubtful; see the notes after them.", "values": {"net_doping_per_cm3": [1e+18, 1e+19, 1e+20, 1e+21], "seebeck_coefficient_microvolt_per_K": {"300 K": [691, 493, 297, 115], "600 K": [765, 567, 369, 175], "900 K": [800, 602, 403, 206]}, "seebeck_coefficient_with_scattering_by_density_of_states_microvolt_per_K": {"300 K": [628, 431, 244, 91], "600 K": [739, 541, 345, 167], "900 K": [797, 599, 401, 213]}, "seebeck_coefficient_by_axis_microvolt_per_K": {"best conducting": {"300 K": [683, 485, 289, 104], "600 K": [754, 556, 358, 165], "900 K": [794, 595, 397, 210]}, "second": {"300 K": [706, 508, 312, 129], "600 K": [778, 580, 382, 186], "900 K": [806, 608, 409, 202]}, "third": {"300 K": [678, 480, 285, 110], "600 K": [761, 563, 365, 175], "900 K": [800, 601, 403, 207]}}, "conductivity_over_relaxation_time_1e18_per_ohm_m_s": {"300 K": [0.01, 0.1, 1.0, 9.4], "600 K": [0.0091, 0.091, 0.9, 8.5], "900 K": [0.0083, 0.083, 0.82, 7.9]}, "conductivity_over_relaxation_time_by_axis_1e18_per_ohm_m_s": {"best conducting": {"300 K": [0.016, 0.16, 1.6, 14], "600 K": [0.013, 0.13, 1.3, 12], "900 K": [0.011, 0.11, 1.1, 11]}, "second": {"300 K": [0.012, 0.12, 1.2, 12], "600 K": [0.012, 0.12, 1.2, 11], "900 K": [0.011, 0.11, 1.1, 11]}, "third": {"300 K": [0.0033, 0.033, 0.32, 2.7], "600 K": [0.0027, 0.027, 0.27, 2.4], "900 K": [0.0024, 0.024, 0.24, 2.3]}}, "fermi_level_below_the_valence_band_top_eV": {"300 K": [-0.14, -0.08, -0.02, 0.07], "600 K": [-0.34, -0.22, -0.1, 0.04], "900 K": [-0.55, -0.38, -0.19, 0.0]}, "conductivity_mass_in_electron_masses": {"300 K": [2.7, 2.7, 2.7, 3.0], "600 K": [3.1, 3.1, 3.1, 3.3], "900 K": [3.4, 3.4, 3.4, 3.6]}, "seebeck_mass_in_electron_masses": {"300 K": [4.6, 4.6, 4.6, 4.3], "600 K": [4.1, 4.1, 4.1, 3.9], "900 K": [3.6, 3.6, 3.6, 3.4]}, "highest_power_factor_over_relaxation_time_1e10_W_per_m_K2_s": {"300 K": 14, "600 K": 26, "900 K": 34}, "doping_at_that_power_factor_per_cm3": {"300 K": 5e+20, "600 K": 1e+21, "900 K": 1e+21}, "seebeck_coefficient_at_that_power_factor_microvolt_per_K": {"300 K": 164, "600 K": 175, "900 K": 206}, "gap_of_these_bands_eV": 2.38}, "structure": {"cell": {"a": 9.937, "b": 3.839, "c": 7.643, "beta": 113.42}, "sites": [["Sn", "2a", 0, 0, 0], ["Ta", "2a", 0.1856, 0, 0.6486], ["Nb", "2a", 0.8271, 0, 0.4028], ["O", "2a", 0.0358, 0, 0.7371], ["O", "2a", 0.3076, 0, 0.4664], ["O", "2a", 0.3534, 0, 0.8748], ["O", "2a", 0.7009, 0, 0.1607], ["O", "2a", 0.7088, 0, 0.5972], ["O", "2a", 1.0049, 0, 0.3827]], "relaxed_in": "r²SCAN", "starting_structure": "a calculated one, made by putting other elements into a structure from the Materials Project or the Crystallography Open Database and relaxing it with the learned potential PET-OMat"}, "ground_state": {"method": "r²SCAN", "program": "dft", "energy_above_hull_meV_per_atom": 86, "magnetic_order": "none"}, "notes_on_the_results": {"notes": ["The bands have a gap of 2.38 eV, against a gap of 2.40 eV without spin–orbit coupling.", "Within 0.3 eV of their top, the valence bands have maxima at a point near k = (0.01, 0.4, −0.5) (2 valleys, in one spin–orbit branch) and at a point near k = (0, 0.41, 0.5) (2 valleys, in one spin–orbit branch, 0.02 eV lower). Here k is in the reciprocal axes of the conventional cell. Valleys with a barrier of under 15 meV between them count as one. Where the coupling parts the spins, a valley that is named for a point may lie beside it.", "The highest power factor is sought among the dopings of 10¹⁷ to 10²¹ per cm³ that give the coefficient the carriers' own sign, and leave the Fermi level within 0.5 eV of the gap. At 600 and 900 K it is still rising at one of those limits."]}, "run_times": {"this_property": ["r²SCAN+SOC single point with band energies, 3 runs (9 atoms, 72 k-points): from 12 s (bands at 100 k-points) to 61 s (bands at 301 k-points) on 16 vCPUs, summing to 95 s.", "BoltzTraP2, band interpolation and Boltzmann transport (9 atoms, 8 bands, 446 irreducible k-points): 9 s on 4 vCPUs (AMD EPYC).", "BoltzTraP2, band interpolation and search for valleys (9 atoms, 8 bands, 446 irreducible k-points): 6 s on 4 vCPUs (AMD EPYC).", "Together these used 26 vCPU-minutes."]}}